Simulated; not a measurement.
{"property": "capture of carriers at a defect's level", "host": "α-Al₂O₃", "formula": "Al2O3", "space_group": "R-3c", "defect": "Ca on a site of Al next to Y on a site of Al", "symbol": "Ca_Al–Y_Al", "level": "(+1/0)", "series": ["Capture at the levels of Ca_Al–Y_Al in α-Al₂O₃", "Capture at the (+1/0) level of Ca_Al in α-Al₂O₃, alone and with a neighbouring defect", "Capture at the (+1/0) level of Y_Al in α-Al₂O₃, alone and with a neighbouring defect"], "method": "Every value is calculated by DFT, and not measured, in our plane-wave PAW DFT code. Each is under its method's name: the screened hybrid HSE06; DD-r²SCAN, which is r²SCAN with a share of 1/ε∞ = 0.322 of unscreened exact exchange; the middle-range hybrid HISS; or plain r²SCAN, whose gap is too narrow. The cell has 190 sites, on r²SCAN's lattice, with one mean-value k-point and smooth cutoffs centred on 510 eV (HSE06 and HISS) and 540 eV (DD-r²SCAN and r²SCAN). Each charge's start came from a search of many sites, shapes and spins in r²SCAN and HSE06, on an earlier build. HSE06 relaxed those starts. To find two states that a downhill path joins, one charge's structure is then given the other charge and relaxed. Each method relaxed both states at those spins, and followed each along the line through the minima, with closed shells kept unpolarised. Lower electronic states were searched for at both minima's structures, and not at the other points. The points take a looser SCF tolerance than the default, which moved a test's energy by under 0.2 meV. Where the carrier leaves its orbital on the defect, the difference of the two curves is extended as a straight line. Levels have Kumagai and Oba's correction (Phys. Rev. B 89, 195205), and count from that method's own band edges. The ions beyond the cell are added, as a second vibration that a point charge displaces, to the relaxation energies, Huang–Rhys factors, light, barriers and cross-sections. Cross-sections follow Alkauskas, Yan and Van de Walle (Phys. Rev. B 90, 075202), on each method's anharmonic curves. All take HSE06's electron–phonon coupling with the bands within 26 meV of the edge, uncorrected for the cell's charge, and a point charge's Sommerfeld factor at HSE06's harmonic mean mass. That analysis is by our own code. There is no spin–orbit coupling, dispersion term, vibrational entropy or narrowing of the gap by vibrations.", "lab_check": {"result": "This kind missed most of the marks that were set before it was compared with measurements. Only its levels passed. The figures are HSE06's, mostly for Si, Ge and GaN, and no gate oxide or silicon nitride was checked.", "levels": "Passed in HSE06 and DD-r²SCAN, and missed in the other two. 55 of 57 were found, and missed by 0.13 eV on average (10% of the gap), and by up to 0.67. DD-r²SCAN's missed by 0.13, HISS's by 0.18 and r²SCAN's by 0.28. Differences within a host missed by 0.14 eV, which is 90% of their mean size, though those over 0.2 eV had the right sign in 93% of pairs. The only three in oxides (Ga₂O₃ and ZnO) were all about 0.4 eV too shallow (34 to 71% of their depth). HSE06's gaps of GaN and AlN are 8% too narrow, and the other hybrids' 5 to 16% too wide. Oxides' gaps may be further off.", "relaxation_energies": "Missed. 20 were too large by 0.17 eV on average (53% of the measured mean), as an offset and not a factor, and the other hybrids' were larger still. In GaN about 0.07 eV of that comes from how the measured ones are defined. Changes within a host were good to 28%, and those over 0.1 eV had the right sign in 96% of pairs. Ten phonon energies were 37% too low, largely as they leave out the ions beyond the cell.", "light": "Missed. All 16 energies were too low, by 0.45 eV on average (17%; DD-r²SCAN's missed by 12% and HISS's by 11%) and by up to 1.3 in ZnO, though changes over 0.2 eV within a host all had the right sign. Ten widths in GaN were within 11% on average, but their order was unreliable.", "cross_sections": "Missed badly. 30 of 44 got a value. The 16 that release under three times their relaxation energy were off by a median factor of 10, and by up to 10⁵. The other 14 were off by a median factor of about 6,000, and by up to 10¹⁰ or more, nearly all too low, as were all 7 at attractive centres.", "barriers": "Missed. The cross-sections' own had a value for only 11, which missed by 0.02 eV on average, or as much as their size. Of the 16 classical barriers on the curves, 8 were under 0.1 eV, and the rest were 0.12 to 2.3 eV. So a high barrier or a small cross-section here doesn't show that the real capture is slow."}, "known_error": "A random sample, of 69 levels of 25 defects, was repeated in HSE06 in a cell about twice as large, at one k-point. In gaps over 2 eV the levels moved by 0.3% of the gap on average, the relaxation energies by 1.5% of their mean and the barriers by 5% of theirs. In narrower gaps those were 1.3%, 7% and 27%, the last mostly in a few cases. Cross-sections typically moved under twofold, but at worst by over 10⁵ (in Ge). By the later, fuller set of those repeats, about one in nine distances between the minima, and one in seven Huang–Rhys factors, moved by 10% or more. Searching 26 crossings in all coordinates changed their barriers by about 20% of their mean, and lowered 5 by over 0.1 eV. In a small cell, VASP's HSE06 repeated 172 sums of the two relaxation energies to 0.3% of their mean in the wider gaps, and to 0.5% in the narrower. In one more it ended in another electronic state, and was 55% higher. A barrier that rests on an extended curve is rough. Searching 61 defects again, with three times the random moves, found a lower state at 7 of their 183 stable charges (4%).", "definitions": "Q is the mass-weighted distance along the straight line from the higher charge's minimum (x = 0) to the lower's (x = 1). A charge's relaxation energy is its energy at the other's structure above its own minimum. Its phonon energy is from the cell's curvature along Q about that minimum, and its Huang–Rhys factor counts the phonons in its relaxation. A barrier on the curves is the least classical energy at which the two states meet, with the carrier at its band's edge. Tunnelling or a crossing off the line can make a real activation energy far lower, and a repulsive centre's field adds to it. Marcus's is (released − λ)²/4λ, for the mean relaxation energy λ, where the two are within twofold. A capture is inverted if it releases more than the final charge's relaxation energy. Light's energies are vertical ones, between the level and that band's edge. They're given where they lie in the gap and both charges keep the carrier on the defect, and don't show that it glows. A width is at half height, for a Gaussian. It takes one vibration along the line for all those in the cell, and so is narrower than they would give wherever soft and stiff ones both take part. A cross-section is for direct capture by many phonons alone, into one final structure, and is the coefficient over √(3kT/m), with the density-of-states mass. It leaves out capture through excited or hydrogen-like states, other vibrations, Auger capture and light, so a real one can be far larger. The carrier is taken to be in its band, though many oxides trap holes by themselves. A host's atom between the sites, with an empty site beside it, has sometimes just swung aside by about 1 Å, with its bonds whole. A small v is a vacancy.", "notes_with_values_in_HSE06_unless_they_name_another_method": ["Some of these results are doubtful; see the notes after them."], "band_gap_eV": {"HSE06": 8.11, "DD-r²SCAN": 10.15, "HISS": 9.45, "r²SCAN": 7.15}, "level_above_valence_band_eV": {"HSE06": 0.54, "DD-r²SCAN": 1.51, "HISS": 0.96, "r²SCAN": 0.02}, "distance_between_the_minima_u½Å": {"HSE06": 1.82, "DD-r²SCAN": 2.24, "HISS": 2.17, "r²SCAN": 0.67}, "longest_move_of_an_atom_Å": {"HSE06": 0.19, "DD-r²SCAN": 0.22, "HISS": 0.22, "r²SCAN": 0.05}, "part_of_each_relaxation_energy_from_ions_beyond_the_cell_eV": 0.39, "states": [{"charge": 1, "net_spin_μB": 2, "structure_in_HSE06": "One Ca lies 0.47 Å from a 6-fold site of Al, with 6 O at 2.05 to 2.51 Å. One Y lies 0.36 Å from a 6-fold site of Al, with 8 O at 2.07 to 3.03 Å. Those two atoms are 3.51 Å apart.", "relaxation_is_a_rough_one_from_an_extended_curve_in": "HSE06 and HISS", "relaxation_energy_eV": {"HSE06": 1.06, "DD-r²SCAN": 1.44, "HISS": 1.51, "r²SCAN": 0.46}, "phonon_energy_meV": {"HSE06": 48, "DD-r²SCAN": 47, "HISS": 47, "r²SCAN": 38}, "Huang_Rhys_factor": {"HSE06": 17.0, "DD-r²SCAN": 26.0, "HISS": 27.0, "r²SCAN": 5.5}}, {"charge": 0, "net_spin_μB": 1, "structure_in_HSE06": "One Ca lies 0.41 Å from a 6-fold site of Al, with 6 O at 2.04 to 2.47 Å. One Y lies 0.36 Å from a 6-fold site of Al, with 8 O at 2.07 to 3.00 Å. Those two atoms are 3.48 Å apart.", "relaxation_energy_eV": {"HSE06": 1.59, "DD-r²SCAN": 1.9, "HISS": 1.91, "r²SCAN": 0.57}, "phonon_energy_meV": {"HSE06": 58, "DD-r²SCAN": 53, "HISS": 55, "r²SCAN": 59}, "Huang_Rhys_factor": {"HSE06": 24.0, "DD-r²SCAN": 32.0, "HISS": 31.0, "r²SCAN": 6.6}}], "electron_capture": {"reaction": "Ca_Al–Y_Al(+1) + e⁻ → Ca_Al–Y_Al(0)", "centre": "attractive", "energy_released_eV": {"HSE06": 7.57, "DD-r²SCAN": 8.64, "HISS": 8.49, "r²SCAN": 7.13}, "barrier_rests_on_an_extended_curve_in": "HSE06, DD-r²SCAN, HISS and r²SCAN", "barrier_on_the_curves_eV": {"HSE06": "over 2.5", "DD-r²SCAN": "over 2.5", "HISS": "over 2.5", "r²SCAN": "over 2.5"}, "Marcus's_barrier_eV": {"HSE06": "over 2.5", "DD-r²SCAN": "over 2.5", "HISS": "over 2.5", "r²SCAN": "over 2.5"}, "emitted_light_eV": {"HSE06": 5.99, "DD-r²SCAN": 6.74, "HISS": 6.58, "r²SCAN": 6.57}, "its_width_at_0_K_eV": {"DD-r²SCAN": 0.8, "HISS": 0.82, "r²SCAN": 0.55}, "absorbed_light_that_frees_the_carrier_eV": {"DD-r²SCAN": 10.08}, "doubts_on_the_cross_section": "In HSE06 the capture releases over three times its relaxation energy, where one vibration gives far too little, and other routes usually take over. The coupling was taken at a minimum beyond the stretch over which the curves follow one orbital, so it may be another orbital's. An attractive centre often captures much faster through its hydrogen-like states.", "direct_multiphonon_cross_section_at_300_K_cm²": {"HSE06": "under 1e-24", "DD-r²SCAN": "under 1e-24", "HISS": "under 1e-24", "r²SCAN": "under 1e-24"}, "in_HSE06": {"coupling_eV_per_u½Å": 0.027, "coupling_taken_at": "Ca_Al–Y_Al(+1)", "Sommerfeld_factor_at_300_K": 10.0}}, "hole_capture": {"reaction": "Ca_Al–Y_Al(0) + h⁺ → Ca_Al–Y_Al(+1)", "centre": "neutral", "energy_released_eV": {"HSE06": 0.54, "DD-r²SCAN": 1.51, "HISS": 0.96, "r²SCAN": 0.02}, "barrier_rests_on_an_extended_curve_in": "HSE06, DD-r²SCAN and HISS", "barrier_on_the_curves_eV": {"HSE06": 0.09, "DD-r²SCAN": 0.0, "HISS": 0.06}, "Marcus's_barrier_eV": {"HSE06": 0.12, "DD-r²SCAN": 0.0, "HISS": 0.08, "r²SCAN": 0.12}, "emitted_light_eV": {"DD-r²SCAN": 0.07}, "absorbed_light_that_frees_the_carrier_eV": {"HSE06": 2.13, "DD-r²SCAN": 3.41, "HISS": 2.87, "r²SCAN": 0.59}, "doubts_on_the_cross_section": "The coupling was taken at a minimum beyond the stretch over which the curves follow one orbital, so it may be another orbital's. A value over 2.0e-14 cm² passes what s-wave scattering allows at 300 K, so it only shows that the capture is very fast.", "direct_multiphonon_cross_section_at_300_K_cm²": {"HSE06": 2.2e-15, "DD-r²SCAN": 3.4e-14, "HISS": 5.3e-15, "r²SCAN": 2e-16}, "its_range_among_the_hybrids_in_decades": 1.2, "in_HSE06": {"coupling_eV_per_u½Å": 0.053, "coupling_taken_at": "Ca_Al–Y_Al(+1)", "Sommerfeld_factor_at_300_K": 1.0, "coefficient_at_300_K_cm³_per_s": 1.7e-08, "cross_section_cm²": {"150 K": 2.4e-15, "450 K": 2.4e-15}, "its_activation_energy_near_300_K_eV": 0.0}}, "agreement_between_methods": {"the_level_lies": {"in the gap's lower half": "HSE06, DD-r²SCAN, HISS and r²SCAN"}, "the_lower_barrier_on_the_curves_is": {"the hole's": "HSE06, DD-r²SCAN, HISS and r²SCAN"}, "the_electron's_capture_is": {"inverted": "HSE06, DD-r²SCAN, HISS and r²SCAN"}, "the_hole's_capture_is": {"not inverted": "HSE06, HISS and r²SCAN", "inverted": "DD-r²SCAN"}, "range_of_λ_among_the_hybrids_as_percent_of_its_mean": 24}, "atoms_in_HSE06": {"orbital_that_takes_the_carrier": "By Löwdin's projections at x = 0.5 and one k-point, which can make like atoms differ, it has 37% on O6 (mostly p) and 35% on O14 (mostly p), and 12% on the half of the atoms that is furthest from the defect.", "bonds_and_near_distances_that_change_most_Å_from_+1_to_0": ["O6–O14 2.14 → 2.35", "O14–Al2 2.227 → 2.038", "Al4–O14 1.952 → 1.812", "O12–Ca1 2.906 → 3.025", "O13–Ca1 2.940 → 3.026", "Al2–O13 1.793 → 1.876", "Al3–O15 1.882 → 1.962"], "columns": "atom | place at x = 0, in Å from the defect's middle | move to x = 1, in Å | moments at x = 0 and 1, in μB | Bader charges likewise", "nearest_atoms": ["Ca1 | 1.14 -0.69 1.14 | 0.05 0.07 -0.05 | 0.03 0.01 | 1.55 1.53", "Y1 | -1.14 0.69 -1.14 | -0.01 -0.02 0.01 | 0.01 0.02 | 2.21 2.21", "O1 | 3.14 -0.76 1.55 | 0.03 -0.01 0.02 | 0.00 0.00 | -1.67 -1.67", "O2 | 0.25 1.14 1.48 | -0.01 0.02 0.00 | 0.00 0.00 | -1.67 -1.67", "O3 | -0.35 2.53 -0.63 | -0.01 -0.01 0.00 | 0.00 0.00 | -1.65 -1.65", "O4 | -3.14 0.64 -0.61 | -0.01 0.01 -0.01 | 0.00 0.00 | -1.65 -1.65", "O5 | -0.07 -1.07 -0.67 | 0.01 -0.01 -0.02 | 0.20 0.25 | -1.45 -1.41", "O6 | -0.08 -2.41 1.61 | 0.15 0.11 -0.01 | 0.37 0.00 | -1.37 -1.68", "O7 | 0.31 0.69 -2.89 | 0.00 0.00 0.00 | 0.00 0.00 | -1.67 -1.67", "O8 | -2.00 -0.56 -2.86 | 0.00 0.00 0.00 | 0.00 0.00 | -1.67 -1.67", "O9 | -1.93 2.07 -2.85 | 0.00 -0.01 0.00 | 0.01 0.01 | -1.67 -1.67", "O10 | 1.86 0.68 -0.72 | 0.00 0.03 -0.02 | 0.01 0.00 | -1.68 -1.69", "O11 | 2.01 -2.00 -0.81 | -0.01 0.02 0.01 | 0.61 0.57 | -1.16 -1.19", "O12 | 1.85 -2.09 3.59 | 0.04 -0.01 0.05 | 0.01 0.00 | -1.71 -1.72", "O13 | -0.44 -0.49 3.62 | -0.03 -0.02 0.00 | 0.00 0.00 | -1.73 -1.73", "Al1 | -1.27 -2.15 0.14 | 0.04 -0.01 0.10 | 0.01 0.01 | 2.59 2.59", "Al2 | -1.22 -1.99 3.00 | 0.01 -0.09 -0.12 | 0.01 0.00 | 2.58 2.58", "O14 | -1.99 -3.36 1.42 | -0.06 0.03 0.08 | 0.46 0.00 | -1.31 -1.72", "Al3 | -1.18 -4.88 0.62 | -0.05 0.07 0.06 | 0.01 0.00 | 2.59 2.59", "Al4 | -3.66 -3.38 2.42 | 0.03 -0.01 -0.06 | 0.01 0.00 | 2.59 2.59", "O15 | -0.48 -6.07 -0.65 | -0.02 0.01 0.01 | 0.00 0.00 | -1.72 -1.72"]}, "curves_in_HSE06": {"columns": "x | Q in u½Å | the cell's energy in eV above its own minimum, of Ca_Al–Y_Al(+1) | of Ca_Al–Y_Al(0). Brackets mark a point that the curve leaves out, as one charge's electrons are changing their state there or before it, and a dash one that wasn't obtained.", "points": ["-1.59 | -2.89 | 2.605 | –", "-1.17 | -2.14 | 1.406 | –", "-0.78 | -1.42 | 0.608 | –", "-0.40 | -0.73 | 0.155 | (1.564)", "0.00 | 0.00 | 0.000 | (1.194)", "0.25 | 0.46 | 0.056 | 0.728", "0.50 | 0.91 | 0.210 | 0.327", "0.75 | 1.37 | 0.407 | 0.083", "1.00 | 1.82 | (0.535) | 0.000", "1.33 | 2.41 | (0.691) | 0.145", "1.66 | 3.02 | – | 0.608", "1.99 | 3.63 | – | 1.409", "2.34 | 4.25 | – | 2.612"]}, "host_crystal": {"primitive_cell_Å": ["-4.7596 0.0000 0.0000", "2.3798 -4.1219 0.0000", "-2.3798 1.3740 4.3321"], "supercell_matrix": [[-2, -3, -1], [0, 2, -1], [3, 0, -1]], "nearest_image_Å": 12.7, "means_over_directions_in_r²SCAN": {"optical_permittivity": 3.1, "static_permittivity": 10.1, "mean_longitudinal_optical_phonon_meV": 108}, "masses_of_one_band_and_valley_in_HSE06": {"electron": {"density_of_states": 0.38, "harmonic_mean": 0.38}, "hole": {"density_of_states": 2.1, "harmonic_mean": 0.9}}}, "notes_on_the_results": {"notes_with_values_in_HSE06_unless_they_name_another_method": ["The search for starts, in HSE06 or r²SCAN, met a state well under its own lowest Ca_Al–Y_Al(+1), at this charge or another, in which the host had rearranged further or another defect had formed. That state wasn't taken as a start.", "In HSE06 and DD-r²SCAN the carrier changes its orbital on the defect between the minima. The curves keep to one orbital, so barriers beyond that change are less sure."]}, "run_times": ["HSE06 relaxation and search for lower electronic states in our DFT code, 3 runs (190 atoms): 25 to 34 s each on one H100.", "HSE06 in our DFT code: both charges' relaxations, the points of both curves, and the searches for lower electronic states (190 atoms): 185 s on one H100.", "HSE06 relaxation of the perfect supercell, and band edges in the primitive cell, in our DFT code (190 atoms): 22 s on one H200.", "HSE06 electron–phonon couplings with the band edges in our DFT code (190 atoms): 135 s on one H100.", "DD-r²SCAN in our DFT code: both charges' relaxations, the points of both curves, and the searches for lower electronic states (190 atoms): 298 s on one H100.", "DD-r²SCAN relaxation of the perfect supercell, and band edges in the primitive cell, in our DFT code (190 atoms): 14 s on one H200.", "HISS in our DFT code: both charges' relaxations, the points of both curves, and the searches for lower electronic states (190 atoms): 293 s on one H100.", "HISS relaxation of the perfect supercell, and band edges in the primitive cell, in our DFT code (190 atoms): 28 s on one H200.", "r²SCAN in our DFT code: both charges' relaxations, the points of both curves, and the searches for lower electronic states (190 atoms): 1,065 s on 32 vCPUs (AMD EPYC 9755).", "r²SCAN relaxation of the perfect supercell, and band edges in the primitive cell, in our DFT code (190 atoms): 12 s on 32 vCPUs (AMD EPYC)."]}